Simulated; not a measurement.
{"formula": "Y2Ir3Si4", "space_group": "Cmce", "property": "orbital make-up of the electronic states", "method": {"name": "r²SCAN, with Löwdin's projections of the states", "program": "our DFT code", "known_error": "In our tests on 61 crystals, our DFT code and VASP agreed within 0.05 eV on a centre and 1 point on a share nine times in ten, but another choice of orbitals often changes a share by 10 to 60% of itself, and typically moves a centre by 0.1 eV, or by 0.3 for an early metal's d and 0.7 for a metal's p."}, "notes": ["Our DFT code projects the states on free atoms' orbitals, made orthogonal by Löwdin's method, and our own script averages over energy, so counts and shares are approximate.", "A shell's centre is the mean energy of the middle 80% of its filled states, over all its element's atoms, and its marks are the means around their 10% and 90% points. Its count includes its share of the bonds, so a formally empty shell has one too.", "Energies are from the Fermi level, and states are counted down to −12 eV, or −17 for Y 4d and Si 3p. A shell may have gaps between its marks, so its centre is a mean and needn't be a level. Weight in a distant band can pull a mark far out, and the centre too.", "Densities of states are of both spins, and are converged to about 5%, except beside narrow peaks and in dips. Those at the Fermi level are averaged over about 0.1 eV, so beside a steep edge they take in its tail.", "The rest of the states lies in shells that aren't named, such as most elements' outer s, or in no orbital, as between the atoms. Most metals' empty p shells aren't projected on, so their neighbours' counts and shares take in part of that weight.", "The d shell of Y is wide enough to take in part of the neighbours' states, so its weight in the filled states and at the Fermi level can be too high.", "These states are calculated without spin–orbit coupling, which would split Ir 5d."], "values": {"filled_shells": {"Y 4d": {"electrons_per_atom": 2.3, "centre_eV": -3.11, "lower_mark_eV": -8.2, "upper_mark_eV": -0.5}, "Ir 5d": {"electrons_per_atom": 8.1, "centre_eV": -3.49, "lower_mark_eV": -6.0, "upper_mark_eV": -1.3}, "Si 3p": {"electrons_per_atom": 2.8, "centre_eV": -4.02, "lower_mark_eV": -7.6, "upper_mark_eV": -0.8}}, "states_at_the_fermi_level_per_eV_per_atom": 0.39, "mean_states_per_eV_per_atom_in_ranges_from_the_fermi_level": {"−1.5 to 0 eV": 0.52, "−0.3 to 0 eV": 0.4, "0 to 0.3 eV": 0.32, "0 to 1.5 eV": 0.31}, "shares_at_the_fermi_level_percent": {"Ir 5d": 36, "Si 3p": 29, "Y 4d": 26, "the rest": 9}, "states_at_the_fermi_level_per_eV_per_atom_of_its_element": {"Y 4d": 0.47, "Ir 5d": 0.42, "Si 3p": 0.25}}, "structure": {"cell": {"a": 5.58, "b": 14.658, "c": 7.152}, "sites": [["Y", "8f", 0, 0.1065, 0.405], ["Ir", "4a", 0, 0, 0], ["Ir", "8e", 0.25, 0.2714, 0.25], ["Si", "8e", 0.25, 0.4368, 0.25], ["Si", "8f", 0, 0.1813, 0.0243]], "relaxed_in": "r²SCAN", "starting_structure": "a calculated one from the Alexandria database"}, "ground_state": {"method": "r²SCAN", "program": "our DFT code", "energy_above_hull_meV_per_atom": 115, "magnetic_order": "none"}, "notes_on_the_results": {"notes": ["Within 1.5 eV of the Fermi level the density of states, per eV and atom and averaged over about 0.1 eV, is highest (0.67) at the lower end of that range. Within 1.5 eV of the Fermi level it is lowest (0.21) at the upper end of that range."]}, "run_times": {"this_property": ["Our DFT code, r²SCAN single point with density of states (18 atoms, 245 k-points, 1,521-point k-mesh for the density of states): 32 s on 16 vCPUs (AMD EPYC)."]}}